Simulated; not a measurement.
{"title": "As in place of Ge, by its depth in H-covered Ge(111)", "sort": "surface segregation", "process": "epitaxy on Ge from the vapour, or its doping, pretreatment or contamination", "equation": "As (deep) + Ge (shallow) → As (shallow) + Ge (deep)", "surface": "H-covered Ge(111): unreconstructed. Each dangling bond bears H.", "series": [{"series": "surface segregation, as the crystal changes (dopant: As; face: (111); cover: H)", "what_changes": "the crystal", "here": "Ge"}, {"series": "surface segregation, as the face changes (dopant: As; crystal: Ge; cover: H)", "what_changes": "the face", "here": "(111)"}, {"series": "surface segregation, as the dopant changes (crystal: Ge; face: (111); cover: H)", "what_changes": "the dopant", "here": "As"}], "method": {"slab": "The slab has 12 atomic layers, and was built at the bulk's r²SCAN+rVV10 lattice constants. Its lowest two layers are held, as is the underside's ending of H. The top's reconstruction and cover were chosen, and weren't tested against others. The dopant was relaxed from the lattice's sites. No other form, such as an interstitial, was searched for. For this record DFT relaxed all but the 27 held atoms of the slab's 126 (Ge₁₀₇AsH₁₈), in a periodic cell of 12.00 by 12.00 Å at 120° (1.25 nm²) that is 32.5 Å high.", "dft": "Plane-wave PAW DFT in our DFT code, with a cutoff of 510 eV (around which the plane waves fade out), a 2×2 mesh of k-points shifted from Γ by 0.5 and 0.5 of a step, Gaussian smearing of 0.02 eV and a dipole correction. Each gas is one molecule in a box, at the same cutoff. Structures were converged on r²SCAN+rVV10's own forces, to 0.03 eV/Å unless a doubt says otherwise, by our optimiser, in which a learned potential only chooses the next point. Each energy is then a single point with a search for lower electronic states, magnetic ones included. The values in HSE06-D3(BJ), rev-vdW-DF2 and RPBE are such single points on r²SCAN+rVV10's structures, and not those methods' own minima or saddles. RPBE has no dispersion term, so can put a state that dispersion binds, as it does a large adsorbed molecule, far too high. The values on a finer k-mesh are single points on the same structures. VASP 6.6.1 repeated r²SCAN+rVV10's single points, with its own PAW datasets and a cutoff of 600 eV.", "search": "Each slab was relaxed by DFT from the built lattice, with no search for rebuilt forms, so a lower form may exist."}, "known_errors": ["This sort of step missed our check against measurements. Against 6 measured segregation enthalpies on Si(001) and Ge(001), r²SCAN+rVV10 was off by 0.29 eV on average (53% of their mean size), and too low in 4. On the same structures the error was 0.30 eV (53%) in HSE06-D3(BJ), 0.26 eV (47%) in rev-vdW-DF2, 0.28 eV (51%) in RPBE. Of 9 differences over 0.3 eV between those cases, r²SCAN+rVV10 had the right sign in 8, and was off by 0.39 eV (72%) on average. The references are all one laboratory's, from growth that may not have reached equilibrium, and no compound was checked.", "On our structures, mostly of non-metals, VASP's single points repeated 133 of r²SCAN+rVV10's barriers to 0.008 eV on average (1% of their mean size), and 159 reaction energies to 0.012 eV (1%). A finer k-mesh moved such values by under 0.01 eV on average (under 1%), and by 0.17 eV at most.", "Segregation energies can depend more on the k-mesh than that average, where the dopant gives a carrier. A dopant can also give its carrier to the surface's own states, and its energy then needn't have levelled off by the deep reference's layer.", "Energies are electronic ones, extrapolated to no smearing, with no zero-point, thermal or entropy terms and no spin–orbit coupling. They hold for this slab and coverage, and the slab's size wasn't varied for this case."], "values": [{"quantity": "segregation energy to the top atomic layer", "definition": "The neutral slab's energy with the As atom there, less that with it in the eighth atomic layer, so it's negative where the shallower site is favoured. There is one As atom to 125 Å² of the face, so neither state is the dilute bulk's. In a covered site the As atom starts bonded to that site's H.", "eV": {"r²SCAN+rVV10": 0.13, "HSE06-D3(BJ)": 0.11, "rev-vdW-DF2": 0.18, "RPBE": 0.22, "r²SCAN+rVV10 on a finer k-mesh": 0.11}, "agreement": "The slab's 3 methods with dispersion agree on the sign, and span 0.07 eV, or 54% of r²SCAN+rVV10's value. RPBE, without dispersion, has the same sign as r²SCAN+rVV10."}, {"quantity": "segregation energy to the second atomic layer", "definition": "As for the value before, at this site.", "eV": {"r²SCAN+rVV10": 0.07, "HSE06-D3(BJ)": 0.06, "rev-vdW-DF2": 0.1, "RPBE": 0.13, "r²SCAN+rVV10 on a finer k-mesh": 0.05}, "agreement": "The slab's 3 methods with dispersion agree on the sign, and span 0.04 eV. RPBE, without dispersion, has the same sign as r²SCAN+rVV10."}, {"quantity": "segregation energy to the third atomic layer", "definition": "As for the value before, at this site.", "eV": {"r²SCAN+rVV10": 0.05, "HSE06-D3(BJ)": 0.04, "rev-vdW-DF2": 0.06, "RPBE": 0.07, "r²SCAN+rVV10 on a finer k-mesh": 0.04}, "agreement": "The slab's 3 methods with dispersion agree on the sign, and span 0.02 eV. RPBE, without dispersion, has the same sign as r²SCAN+rVV10."}, {"quantity": "segregation energy to the fourth atomic layer", "definition": "As for the value before, at this site.", "eV": {"r²SCAN+rVV10": 0.03, "HSE06-D3(BJ)": 0.03, "rev-vdW-DF2": 0.04, "RPBE": 0.04, "r²SCAN+rVV10 on a finer k-mesh": 0.02}, "agreement": "The slab's 3 methods with dispersion agree on the sign, and span 0.01 eV."}, {"quantity": "segregation energy to the top atomic layer, with that site's H gone to the gas as ½ H₂", "definition": "The energy of the slab with a bare As atom in its top layer and of half a H₂ molecule, less that of the wholly covered slab with the As atom in the eighth atomic layer.", "eV": {"r²SCAN+rVV10": -1.03, "HSE06-D3(BJ)": -1.08, "rev-vdW-DF2": -0.92, "RPBE": -1.08, "r²SCAN+rVV10 on a finer k-mesh": -1.03}, "agreement": "The slab's 3 methods with dispersion agree on the sign, and span 0.16 eV, or 16% of r²SCAN+rVV10's value. RPBE, without dispersion, has the same sign as r²SCAN+rVV10."}], "notes": ["In HSE06-D3(BJ) the total moment of 5 of the states doesn't fit the number of electrons, since levels are partly filled over the k-points. A state with a gap may lie lower in that method."], "states": {"about": "All of these are r²SCAN+rVV10's, unless a key names another method. An atom's number is its place in the cell, and a bonded neighbour is any atom within about 1.3 times the sum of the covalent radii, which at a saddle can be a mere contact. Bader's charges are left out where their basins were doubtful, and on a slab with covalent bonds between like atoms, where their signs can mislead. Löwdin's are on another scale, and are too positive by the electrons that their orbitals miss, as their mean shows. A slab's gap and edges are those of the whole thin slab at its k-points, surface states and underside included, so they aren't the material's own. Those points omit Γ, so they can overstate even the slab's gap, and serve only to compare states. Where a molecule has no bound empty level, its LUMO is a state of its box. The dipole is the whole cell's, and is positive where its positive end is on top.", "each": [{"state": "As in the top atomic layer", "formula": "Ge₁₀₇AsH₁₈", "forms_relaxed_by_dft": 1, "bonded_neighbours_Å": {"As5": "H125 1.52, Ge17 2.48, Ge18 2.49, Ge14 2.49"}, "loewdin_charges_e": {"As5": 0.13, "mean of all atoms": 0.03}, "gap_eV": {"r²SCAN+rVV10": 0.0, "HSE06-D3(BJ)": 0.0}, "dipole_e_Å": 0.19, "positions_Å": "As5 2.01 5.77 24.44; Ge14 1.95 3.35 23.84; Ge17 -0.07 6.97 23.82; Ge18 4.07 7.03 23.84; H125 1.97 5.79 25.96"}, {"state": "As in the second atomic layer", "formula": "Ge₁₀₇AsH₁₈", "forms_relaxed_by_dft": 1, "bonded_neighbours_Å": {"As14": "Ge23 2.48, Ge2 2.48, Ge5 2.49, Ge1 2.49"}, "loewdin_charges_e": {"As14": 0.06, "mean of all atoms": 0.03}, "gap_eV": {"r²SCAN+rVV10": 0.0, "HSE06-D3(BJ)": 0.0}, "dipole_e_Å": 0.16, "positions_Å": "Ge1 -0.03 2.25 24.62; Ge2 4.01 2.31 24.62; Ge5 2.04 5.83 24.62; As14 1.97 3.48 23.82; Ge23 2.00 3.47 21.34"}, {"state": "As in the third atomic layer", "formula": "Ge₁₀₇AsH₁₈", "forms_relaxed_by_dft": 1, "bonded_neighbours_Å": {"As23": "Ge14 2.47, Ge31 2.50, Ge32 2.51, Ge28 2.51"}, "loewdin_charges_e": {"As23": 0.05, "mean of all atoms": 0.03}, "gap_eV": {"r²SCAN+rVV10": 0.0, "HSE06-D3(BJ)": 0.0}, "dipole_e_Å": 0.14, "positions_Å": "Ge14 1.96 3.49 23.88; As23 1.99 3.47 21.41; Ge28 1.95 1.10 20.60; Ge31 -0.06 4.65 20.60; Ge32 4.02 4.70 20.60"}, {"state": "As in the fourth atomic layer", "formula": "Ge₁₀₇AsH₁₈", "forms_relaxed_by_dft": 1, "bonded_neighbours_Å": {"As31": "Ge40 2.50, Ge23 2.50, Ge26 2.51, Ge22 2.51"}, "loewdin_charges_e": {"As31": 0.06, "mean of all atoms": 0.03}, "gap_eV": {"r²SCAN+rVV10": 0.0, "HSE06-D3(BJ)": 0.0}, "dipole_e_Å": 0.1, "positions_Å": "Ge22 -2.05 3.41 21.44; Ge23 2.02 3.45 21.43; Ge26 0.02 7.00 21.44; As31 -0.03 4.64 20.61; Ge40 0.00 4.62 18.11"}, {"state": "As in the eighth atomic layer", "formula": "Ge₁₀₇AsH₁₈", "forms_relaxed_by_dft": 1, "bonded_neighbours_Å": {"As68": "Ge77 2.50, Ge55 2.50, Ge59 2.51, Ge56 2.51"}, "loewdin_charges_e": {"As68": 0.06, "mean of all atoms": 0.03}, "gap_eV": {"r²SCAN+rVV10": 0.0, "HSE06-D3(BJ)": 0.0}, "dipole_e_Å": -0.04, "positions_Å": "Ge55 -0.05 2.26 14.90; Ge56 4.02 2.30 14.90; Ge59 2.02 5.84 14.91; As68 1.97 3.48 14.07; Ge77 2.01 3.46 11.57"}, {"state": "As in the top atomic layer, without that site's H", "formula": "Ge₁₀₇AsH₁₇", "forms_relaxed_by_dft": 1, "bonded_neighbours_Å": {"As5": "Ge14 2.48, Ge18 2.48, Ge17 2.48"}, "loewdin_charges_e": {"As5": -0.06, "mean of all atoms": 0.03}, "gap_eV": {"r²SCAN+rVV10": 1.1, "HSE06-D3(BJ)": 1.45}, "band_edges_from_the_vacuum_eV": {"r²SCAN+rVV10": {"highest_filled": -4.64, "lowest_empty": -3.54}, "HSE06-D3(BJ)": {"highest_filled": -4.79, "lowest_empty": -3.34}}, "dipole_e_Å": -0.04, "positions_Å": "As5 2.02 5.76 24.91; Ge14 2.02 3.52 23.84; Ge17 0.08 6.88 23.84; Ge18 3.96 6.88 23.85"}, {"state": "H₂ in the gas", "formula": "H₂", "bonded_neighbours_Å": {"H1": "H2 0.74"}, "loewdin_charges_e": {"H1": 0.04, "mean of all atoms": 0.04}, "homo_lumo_gap_eV": {"r²SCAN+rVV10": 10.91, "HSE06-D3(BJ)": 11.48}}]}, "run_times": ["r²SCAN+rVV10 relaxation in our DFT code, with the learned potential PET-MAD choosing the steps, 5 runs (126 atoms): 193 to 1,289 s each on 32 vCPUs (AMD EPYC, Intel Xeon).", "r²SCAN+rVV10 single point in our DFT code, with a search for lower electronic states, 6 runs (125 to 126 atoms): 160 to 544 s each on 32 vCPUs (AMD EPYC, Intel Xeon).", "r²SCAN+rVV10 relaxation in our DFT code, with the learned potential PET-MAD choosing the steps (125 atoms): 228 s on 16 vCPUs (Intel Xeon).", "r²SCAN+rVV10 single point in our DFT code, with a search for lower electronic states (125 atoms): 255 s on 16 vCPUs (AMD EPYC).", "r²SCAN+rVV10 relaxation of a molecule in our DFT code, with the learned potential PET-MAD choosing the steps (2 atoms): 15 s on 8 vCPUs (AMD EPYC).", "r²SCAN+rVV10 single point of a molecule in our DFT code, with a search for lower electronic states, 2 runs (2 atoms): 18 to 20 s each on 8 vCPUs (AMD EPYC).", "rev-vdW-DF2 single point in our DFT code, with a search for lower electronic states, 5 runs (126 atoms): 257 to 400 s each on 32 vCPUs (AMD EPYC 9755).", "RPBE single point in our DFT code, with a search for lower electronic states, 5 runs (126 atoms): 240 to 371 s each on 32 vCPUs (AMD EPYC 9755).", "HSE06-D3(BJ) single point in our DFT code, with a search for lower electronic states, 5 runs (126 atoms): 1,202 to 2,484 s each on 60 vCPUs (Intel Xeon).", "r²SCAN+rVV10 single point in our DFT code, with a search for lower electronic states, 5 runs (126 atoms): 618 to 1,299 s each on 60 vCPUs (Intel Xeon).", "rev-vdW-DF2 single point in our DFT code, with a search for lower electronic states (125 atoms): 328 s on 16 vCPUs (Intel Xeon 6975P-C).", "RPBE single point in our DFT code, with a search for lower electronic states (125 atoms): 308 s on 16 vCPUs (Intel Xeon 6975P-C).", "HSE06-D3(BJ) single point in our DFT code, with a search for lower electronic states (125 atoms): 1,947 s on 32 vCPUs (AMD EPYC 9755).", "rev-vdW-DF2 single point of a molecule in our DFT code, with a search for lower electronic states (2 atoms): 9 s on 8 vCPUs (AMD EPYC).", "RPBE single point of a molecule in our DFT code, with a search for lower electronic states (2 atoms): 6 s on 8 vCPUs (AMD EPYC).", "HSE06-D3(BJ) single point of a molecule in our DFT code, with a search for lower electronic states (2 atoms): 9 s on 8 vCPUs (AMD EPYC).", "ωB97M-V single point of a molecule in our DFT code, with a search for lower electronic states (2 atoms): 22 s on 8 vCPUs (AMD EPYC)."]}